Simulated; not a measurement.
{"formula": "Sr2Cr2O7", "space_group": "P-1", "property": "electric field gradients and quadrupole couplings", "method": {"name": "r²SCAN+U (U = 1 eV on Cr)", "program": "dft", "known_error": "In our tests on 74 crystals, none a known magnet or with a U, 83 quadrupole couplings lay typically 10% from the measured ones, but small ones can be far off, and in four salts with nearly degenerate d orbitals Fe's Mössbauer splittings were mostly 1.6 to 3 times too large."}, "notes": ["The gradients are for atoms at rest. Vzz is the tensor's principal value of largest size. A coupling is the size of eQVzz/h, for the isotope's tabulated quadrupole moment Q (Stone, IAEA, INDC(NDS)-0833, 2021). A site's number counts its element's sites in the structure's order.", "The gradients are those of the magnetic state, whose order, uneven filling of the orbitals or slight distortion can give a site a gradient or an asymmetry that the structure's symmetry forbids. Where it makes a site's atoms differ, the largest is given. An NQR line leaves out the hyperfine field of that order, which would split it.", "The remaining notes are on the crystal's structure and ground state.", "r²SCAN+U can choose the wrong magnetic order, or give one to a crystal that really has none."], "caution": "Some of these results are doubtful; see the notes after them.", "values": {"sites": {"Sr1": {"Vzz_1e21_V_per_m2": 3.67, "asymmetry": 0.76, "isotope": "87Sr", "quadrupole_coupling_size_MHz": 27.0, "highest_NQR_line_MHz": 4.29}, "Sr2": {"Vzz_1e21_V_per_m2": 6.72, "asymmetry": 0.92, "isotope": "87Sr", "quadrupole_coupling_size_MHz": 49.5, "highest_NQR_line_MHz": 7.66}, "Sr3": {"Vzz_1e21_V_per_m2": -4.98, "asymmetry": 0.66, "isotope": "87Sr", "quadrupole_coupling_size_MHz": 36.7, "highest_NQR_line_MHz": 5.9}, "Sr4": {"Vzz_1e21_V_per_m2": -6.66, "asymmetry": 0.98, "isotope": "87Sr", "quadrupole_coupling_size_MHz": 49.1, "highest_NQR_line_MHz": 7.5}, "Cr1": {"Vzz_1e21_V_per_m2": -7.55, "asymmetry": 0.82, "isotope": "53Cr", "quadrupole_coupling_size_MHz": 27.4, "highest_NQR_line_MHz": 15.2}, "Cr2": {"Vzz_1e21_V_per_m2": 7.5, "asymmetry": 1.0, "isotope": "53Cr", "quadrupole_coupling_size_MHz": 27.2, "highest_NQR_line_MHz": 15.7}, "Cr3": {"Vzz_1e21_V_per_m2": -7.6, "asymmetry": 0.34, "isotope": "53Cr", "quadrupole_coupling_size_MHz": 27.6, "highest_NQR_line_MHz": 14.1}, "Cr4": {"Vzz_1e21_V_per_m2": -7.46, "asymmetry": 0.46, "isotope": "53Cr", "quadrupole_coupling_size_MHz": 27.0, "highest_NQR_line_MHz": 14.0}, "O1": {"Vzz_1e21_V_per_m2": -4.51, "asymmetry": 0.35, "Vzz_axis": "at 89° to its shortest bond (to Cr)", "isotope": "17O", "quadrupole_coupling_size_MHz": 2.79, "highest_NQR_line_MHz": 0.819}, "O2": {"Vzz_1e21_V_per_m2": -3.9, "asymmetry": 0.44, "Vzz_axis": "at 87° to its shortest bond (to Cr)", "isotope": "17O", "quadrupole_coupling_size_MHz": 2.42, "highest_NQR_line_MHz": 0.7}, "O3": {"Vzz_1e21_V_per_m2": -3.78, "asymmetry": 0.45, "Vzz_axis": "at 87° to its shortest bond (to Cr)", "isotope": "17O", "quadrupole_coupling_size_MHz": 2.34, "highest_NQR_line_MHz": 0.676}, "O4": {"Vzz_1e21_V_per_m2": 4.53, "asymmetry": 0.89, "Vzz_axis": "towards a neighbouring Cr", "isotope": "17O", "quadrupole_coupling_size_MHz": 2.8, "highest_NQR_line_MHz": 0.754}, "O5": {"Vzz_1e21_V_per_m2": 4.86, "asymmetry": 0.67, "Vzz_axis": "at 27° to its shortest bond (to Cr)", "isotope": "17O", "quadrupole_coupling_size_MHz": 3.01, "highest_NQR_line_MHz": 0.841}, "O6": {"Vzz_1e21_V_per_m2": -3.58, "asymmetry": 0.49, "Vzz_axis": "at 89° to its shortest bond (to Cr)", "isotope": "17O", "quadrupole_coupling_size_MHz": 2.21, "highest_NQR_line_MHz": 0.637}, "O7": {"Vzz_1e21_V_per_m2": 4.77, "asymmetry": 0.41, "Vzz_axis": "at 26° to its shortest bond (to Cr)", "isotope": "17O", "quadrupole_coupling_size_MHz": 2.95, "highest_NQR_line_MHz": 0.859}, "O8": {"Vzz_1e21_V_per_m2": -4.64, "asymmetry": 0.43, "Vzz_axis": "at 87° to its shortest bond (to Cr)", "isotope": "17O", "quadrupole_coupling_size_MHz": 2.87, "highest_NQR_line_MHz": 0.833}, "O9": {"Vzz_1e21_V_per_m2": -4.38, "asymmetry": 0.38, "Vzz_axis": "at 87° to its shortest bond (to Cr)", "isotope": "17O", "quadrupole_coupling_size_MHz": 2.71, "highest_NQR_line_MHz": 0.791}, "O10": {"Vzz_1e21_V_per_m2": 5.34, "asymmetry": 0.81, "Vzz_axis": "towards a neighbouring Cr", "isotope": "17O", "quadrupole_coupling_size_MHz": 3.3, "highest_NQR_line_MHz": 0.902}, "O11": {"Vzz_1e21_V_per_m2": 5.16, "asymmetry": 0.87, "Vzz_axis": "towards a neighbouring Cr", "isotope": "17O", "quadrupole_coupling_size_MHz": 3.2, "highest_NQR_line_MHz": 0.864}, "O12": {"Vzz_1e21_V_per_m2": -4.75, "asymmetry": 0.3, "Vzz_axis": "at 89° to its shortest bond (to Cr)", "isotope": "17O", "quadrupole_coupling_size_MHz": 2.94, "highest_NQR_line_MHz": 0.867}, "O13": {"Vzz_1e21_V_per_m2": -4.2, "asymmetry": 0.11, "Vzz_axis": "at 87° to its shortest bond (to Cr)", "isotope": "17O", "quadrupole_coupling_size_MHz": 2.6, "highest_NQR_line_MHz": 0.778}, "O14": {"Vzz_1e21_V_per_m2": 4.53, "asymmetry": 0.87, "Vzz_axis": "towards a neighbouring Cr", "isotope": "17O", "quadrupole_coupling_size_MHz": 2.8, "highest_NQR_line_MHz": 0.758}}}, "structure": {"cell": {"a": 7.035, "b": 7.061, "c": 12.889, "alpha": 81.27, "beta": 86.05, "gamma": 89.52}, "sites": [["Sr", "2i", 0.0764, 0.3531, 0.1581], ["Sr", "2i", 0.2256, 0.7539, 0.342], ["Sr", "2i", 0.3408, 0.2731, 0.858], ["Sr", "2i", 0.3625, 0.8818, 0.6376], ["Cr", "2i", 0.1497, 0.8209, 0.0828], ["Cr", "2i", 0.17, 0.2057, 0.4093], ["Cr", "2i", 0.233, 0.402, 0.6079], ["Cr", "2i", 0.4393, 0.7903, 0.8892], ["O", "2i", 0.0124, 0.3195, 0.9561], ["O", "2i", -0.0003, 0.8745, 0.656], ["O", "2i", 0.0636, 0.9781, 0.1547], ["O", "2i", 0.0783, 0.4195, 0.7137], ["O", "2i", 0.0861, 0.2851, 0.5298], ["O", "2i", 0.297, 0.6562, 0.829], ["O", "2i", 0.2979, 0.9275, 0.9713], ["O", "2i", 0.2963, 0.6116, 0.5409], ["O", "2i", 0.305, 0.3712, 0.3377], ["O", "2i", 0.2976, 0.6724, 0.1571], ["O", "2i", 0.3133, 0.015, 0.4474], ["O", "2i", 0.3836, 0.3155, 0.0475], ["O", "2i", 0.4048, 0.2545, 0.6544], ["O", "2i", 0.5221, 0.9681, 0.7945]], "relaxed_in": "r²SCAN+U (U = 1 eV on Cr)", "starting_structure": "a calculated one from the Materials Project"}, "ground_state": {"method": "r²SCAN+U", "program": "dft", "energy_above_hull_meV_per_atom": 70, "magnetic_order": "ferromagnetic", "kind_of_order_is_decided_in_this_method": false}, "notes_on_the_results": {"notes": ["By Löwdin's projections, O10's p orbital along the axis of Vzz holds 1.50 electrons, and the two across it 1.67 each on average; O11's p orbital along the axis of Vzz holds 1.51 electrons, and the two across it 1.67 each on average; O5's p orbital along the axis of Vzz holds 1.53 electrons, and the two across it 1.67 each on average. These counts move charge from anions to cations, so they compare only between sites with like neighbours, and to about 0.03 electron. In our tests an imbalance of under 0.2 electron followed the gradient poorly.", "Where the asymmetry is near 1, Vzz's sign and axis say little.", "The remaining notes are on the crystal's structure and ground state.", "The magnetic order is undecided, since the lowest states are too close to rank with confidence.", "The gap depends on the order: in r²SCAN+U and on the same k-points, another state, with opposed spins and no net moment, has a gap that is 0.10 eV wider.", "The electrons with a U may settle in several states, and this is the lowest that a search found in this cell.", "In our tests on oxides of tetravalent or pentavalent Cr, so narrow a gap in r²SCAN with a U was typically a quarter of HSE06's. So it may be several times too narrow, though the only one that we could set against measurement was too wide."]}, "run_times": {"this_property": ["r²SCAN+U single point with electric field gradients (44 atoms, 96 k-points, spin-polarised): 2.2 min on 16 vCPUs (AMD EPYC).", "r²SCAN+U single point (44 atoms, 96 k-points, spin-polarised): 3.2 min on 16 vCPUs (AMD EPYC).", "Together these used 87 vCPU-minutes."]}}